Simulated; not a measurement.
{"formula": "KAl2Br7", "space_group": "P2_1/c", "property": "spin–orbit splittings at the band edges", "method": {"name": "r²SCAN with spin–orbit coupling", "program": "dft", "known_error": "In our tests on 11 semiconductors with no atom heavier than tellurium, r²SCAN's split-off energies were typically 5% under the measured ones (in Carrier and Wei, arXiv:cond-mat/0403409), while its gaps are usually too narrow, and its spin splittings have had only one test against measurement (Sakano et al., arXiv:1205.3005)."}, "notes": ["The bands, and so the gap, were made self-consistent with spin–orbit coupling, with no atom moved.", "The crystal has an inversion, which with time reversal keeps every level twofold, so no band's spins are split.", "The remaining notes are on the crystal's structure and ground state.", "The gap of a halide in r²SCAN+rVV10 is typically 25 to 35% too narrow, by our tests."], "values": {"r²SCAN_gap_without_the_coupling_eV": 4.84, "r²SCAN_gap_with_the_coupling_eV": 4.78, "valence_top_at": "Γ", "conduction_bottom_at": "Γ", "valence_spin_splitting_meV": 0, "valence_spin_splitting_coefficient_α_eV_Å": 0, "conduction_spin_splitting_meV": 0, "conduction_spin_splitting_coefficient_α_eV_Å": 0}, "structure": {"cell": {"a": 10.467, "b": 10.592, "c": 14.295, "beta": 123.27}, "sites": [["K", "4e", 0.1076, 0.1097, 0.3768], ["Al", "4e", 0.172, 0.7135, 0.4562], ["Al", "4e", 0.3951, 0.2083, 0.7938], ["Br", "4e", 0.0337, 0.0811, 0.1225], ["Br", "4e", 0.158, 0.6267, 0.0588], ["Br", "4e", 0.2138, 0.7114, 0.8257], ["Br", "4e", 0.2054, 0.0992, 0.7937], ["Br", "4e", 0.3764, 0.2194, 0.6276], ["Br", "4e", 0.38, 0.5769, 0.5873], ["Br", "4e", 0.4371, 0.1023, 0.3812]], "relaxed_in": "r²SCAN+rVV10", "starting_structure": "a measured one from the Crystallography Open Database"}, "ground_state": {"method": "r²SCAN+rVV10", "program": "dft", "energy_above_hull_meV_per_atom": 11, "magnetic_order": "none"}, "notes_on_the_results": {"notes": ["Without the coupling, neither edge is a threefold level that lies clear of the other bands, so no split-off energy is given."]}, "run_times": {"this_property": ["r²SCAN single point, 2 runs (40 atoms): 12 s (12 k-points) and 19 s (36 k-points) on 16 vCPUs (AMD EPYC).", "r²SCAN single point with band energies, 2 runs (40 atoms, 12 k-points): 13 s (bands at 5 k-points) and 41 s (bands at 32 k-points) on 16 vCPUs (AMD EPYC).", "r²SCAN+SOC single point with band energies (40 atoms, 12 k-points, with a search for the band edges over many further k-points): 64 s on 16 vCPUs (AMD EPYC).", "Together these used 40 vCPU-minutes."]}}